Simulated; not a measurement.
{"series": "exchange with a surface group, as the crystal changes (reaction: AsH₃(g) + CH₃* → AsH₂* + CH₄(g); face: (001)-β2(2×4); cover of the other sites: none; site: a threefold atom at the trench's edge and the dimer atom that it bears; other atom's group: H)", "what_changes": "the crystal", "about": "These values are gathered from the members' own records, and the series may have further members that aren't given here. A pair of members is compared in the methods that have both. The methods disagree on it if two put it in opposite orders, each by more than any stated margin, and it's otherwise too close to tell if one is within that margin. Signs are counted likewise. A percentage is null where the mean size is within the margin. Agreement between methods doesn't show that they're right.", "quantities": [{"quantity": "the barrier from the lowest earlier minimum on the surface to the saddle, in eV", "methods_and_checks": ["Plane-wave PAW DFT on slabs in the DFT code, with no zero-point terms. A learned potential proposed the structures, r²SCAN+rVV10 converged them, and any other method is a single point on those. This sort of step hasn't been checked against measurements. Where 17 of our saddles' energies from the gas were set against experiments, mostly for small molecules on silicon and metals, r²SCAN+rVV10 was off by 0.38 eV on average (70% of their mean size), and too low in 16. On the same structures the error was 0.30 eV (55%) in rev-vdW-DF2, 0.28 eV (51%) in RPBE. RPBE has no dispersion term, so can put a state that dispersion binds, as it does a large adsorbed molecule, far too high. The methods' agreement is therefore also counted without it."], "members": [{"member": "GaAs, at a surface Ga atom at the trench's edge", "r²SCAN+rVV10": 1.19, "HSE06-D3(BJ)": 1.24, "rev-vdW-DF2": 1.15, "RPBE": 1.24, "ωB97M-V": 1.45}, {"member": "InAs, at a surface In atom at the trench's edge", "r²SCAN+rVV10": 1.02, "HSE06-D3(BJ)": 1.08, "rev-vdW-DF2": 1.0, "RPBE": 1.11}], "agreement": {"margin": 0.03, "all methods but RPBE": {"on_each_member's_sign": {"agree": 2, "disagree": 0}, "on_each_pair's_order": {"agree": 1, "disagree": 0}}, "all methods": {"on_each_member's_sign": {"agree": 2, "disagree": 0}, "on_each_pair's_order": {"agree": 1, "disagree": 0}}, "HSE06-D3(BJ) against r²SCAN+rVV10": {"on_each_member's_sign": {"agree": 2, "disagree": 0}, "on_each_pair's_order": {"agree": 1, "disagree": 0}, "mean_difference": 0.055, "mean_absolute_difference_as_percent_of_the_mean_size": 5.0, "mean_absolute_difference_in_changes_between_members_as_percent_of_their_mean_size": 5.9}, "rev-vdW-DF2 against r²SCAN+rVV10": {"on_each_member's_sign": {"agree": 2, "disagree": 0}, "on_each_pair's_order": {"agree": 1, "disagree": 0}, "mean_difference": -0.03, "mean_absolute_difference_as_percent_of_the_mean_size": 2.7, "mean_absolute_difference_in_changes_between_members_as_percent_of_their_mean_size": 11.8}, "RPBE against r²SCAN+rVV10": {"on_each_member's_sign": {"agree": 2, "disagree": 0}, "on_each_pair's_order": {"agree": 1, "disagree": 0}, "mean_difference": 0.07, "mean_absolute_difference_as_percent_of_the_mean_size": 6.3, "mean_absolute_difference_in_changes_between_members_as_percent_of_their_mean_size": 23.5}}}, {"quantity": "the largest rise on the whole way from the reactants to the products, any desorption included, in eV", "methods_and_checks": ["Plane-wave PAW DFT on slabs in the DFT code, with no zero-point terms. A learned potential proposed the structures, r²SCAN+rVV10 converged them, and any other method is a single point on those. This sort of step hasn't been checked against measurements. Where 17 of our saddles' energies from the gas were set against experiments, mostly for small molecules on silicon and metals, r²SCAN+rVV10 was off by 0.38 eV on average (70% of their mean size), and too low in 16. On the same structures the error was 0.30 eV (55%) in rev-vdW-DF2, 0.28 eV (51%) in RPBE. RPBE has no dispersion term, so can put a state that dispersion binds, as it does a large adsorbed molecule, far too high. The methods' agreement is therefore also counted without it."], "members": [{"member": "GaAs, at a surface Ga atom at the trench's edge", "r²SCAN+rVV10": 1.19, "HSE06-D3(BJ)": 1.24, "rev-vdW-DF2": 1.15, "RPBE": 1.28, "ωB97M-V": 1.45}, {"member": "InAs, at a surface In atom at the trench's edge", "r²SCAN+rVV10": 1.02, "HSE06-D3(BJ)": 1.08, "rev-vdW-DF2": 1.0, "RPBE": 1.14}], "agreement": {"margin": 0.03, "all methods but RPBE": {"on_each_member's_sign": {"agree": 2, "disagree": 0}, "on_each_pair's_order": {"agree": 1, "disagree": 0}}, "all methods": {"on_each_member's_sign": {"agree": 2, "disagree": 0}, "on_each_pair's_order": {"agree": 1, "disagree": 0}}, "HSE06-D3(BJ) against r²SCAN+rVV10": {"on_each_member's_sign": {"agree": 2, "disagree": 0}, "on_each_pair's_order": {"agree": 1, "disagree": 0}, "mean_difference": 0.055, "mean_absolute_difference_as_percent_of_the_mean_size": 5.0, "mean_absolute_difference_in_changes_between_members_as_percent_of_their_mean_size": 5.9}, "rev-vdW-DF2 against r²SCAN+rVV10": {"on_each_member's_sign": {"agree": 2, "disagree": 0}, "on_each_pair's_order": {"agree": 1, "disagree": 0}, "mean_difference": -0.03, "mean_absolute_difference_as_percent_of_the_mean_size": 2.7, "mean_absolute_difference_in_changes_between_members_as_percent_of_their_mean_size": 11.8}, "RPBE against r²SCAN+rVV10": {"on_each_member's_sign": {"agree": 2, "disagree": 0}, "on_each_pair's_order": {"agree": 1, "disagree": 0}, "mean_difference": 0.105, "mean_absolute_difference_as_percent_of_the_mean_size": 9.5, "mean_absolute_difference_in_changes_between_members_as_percent_of_their_mean_size": 17.6}}}, {"quantity": "the saddle's energy from the gas, in eV", "methods_and_checks": ["Plane-wave PAW DFT on slabs in the DFT code, with no zero-point terms. A learned potential proposed the structures, r²SCAN+rVV10 converged them, and any other method is a single point on those. This sort of step hasn't been checked against measurements. Where 17 of our saddles' energies from the gas were set against experiments, mostly for small molecules on silicon and metals, r²SCAN+rVV10 was off by 0.38 eV on average (70% of their mean size), and too low in 16. On the same structures the error was 0.30 eV (55%) in rev-vdW-DF2, 0.28 eV (51%) in RPBE. RPBE has no dispersion term, so can put a state that dispersion binds, as it does a large adsorbed molecule, far too high. The methods' agreement is therefore also counted without it."], "members": [{"member": "GaAs, at a surface Ga atom at the trench's edge", "r²SCAN+rVV10": 0.54, "HSE06-D3(BJ)": 0.4, "rev-vdW-DF2": 0.69, "RPBE": 1.28, "ωB97M-V": 0.78}, {"member": "InAs, at a surface In atom at the trench's edge", "r²SCAN+rVV10": 0.42, "HSE06-D3(BJ)": 0.31, "rev-vdW-DF2": 0.57, "RPBE": 1.14}], "agreement": {"margin": 0.03, "all methods but RPBE": {"on_each_member's_sign": {"agree": 2, "disagree": 0}, "on_each_pair's_order": {"agree": 1, "disagree": 0}}, "all methods": {"on_each_member's_sign": {"agree": 2, "disagree": 0}, "on_each_pair's_order": {"agree": 1, "disagree": 0}}, "HSE06-D3(BJ) against r²SCAN+rVV10": {"on_each_member's_sign": {"agree": 2, "disagree": 0}, "on_each_pair's_order": {"agree": 1, "disagree": 0}, "mean_difference": -0.125, "mean_absolute_difference_as_percent_of_the_mean_size": 26.0, "mean_absolute_difference_in_changes_between_members_as_percent_of_their_mean_size": 25.0}, "rev-vdW-DF2 against r²SCAN+rVV10": {"on_each_member's_sign": {"agree": 2, "disagree": 0}, "on_each_pair's_order": {"agree": 1, "disagree": 0}, "mean_difference": 0.15, "mean_absolute_difference_as_percent_of_the_mean_size": 31.2, "mean_absolute_difference_in_changes_between_members_as_percent_of_their_mean_size": 0.0}, "RPBE against r²SCAN+rVV10": {"on_each_member's_sign": {"agree": 2, "disagree": 0}, "on_each_pair's_order": {"agree": 1, "disagree": 0}, "mean_difference": 0.73, "mean_absolute_difference_as_percent_of_the_mean_size": 152.1, "mean_absolute_difference_in_changes_between_members_as_percent_of_their_mean_size": 16.7}}}, {"quantity": "the adsorption energy, in eV", "methods_and_checks": ["Plane-wave PAW DFT on slabs in the DFT code, with no zero-point terms. A learned potential proposed the structures, r²SCAN+rVV10 converged them, and any other method is a single point on those. This sort of step hasn't been checked against measurements. Where 17 of our saddles' energies from the gas were set against experiments, mostly for small molecules on silicon and metals, r²SCAN+rVV10 was off by 0.38 eV on average (70% of their mean size), and too low in 16. On the same structures the error was 0.30 eV (55%) in rev-vdW-DF2, 0.28 eV (51%) in RPBE. RPBE has no dispersion term, so can put a state that dispersion binds, as it does a large adsorbed molecule, far too high. The methods' agreement is therefore also counted without it."], "members": [{"member": "GaAs, at a surface Ga atom at the trench's edge", "r²SCAN+rVV10": -0.65, "HSE06-D3(BJ)": -0.84, "rev-vdW-DF2": -0.47, "RPBE": 0.04, "ωB97M-V": -0.67}, {"member": "InAs, at a surface In atom at the trench's edge", "r²SCAN+rVV10": -0.6, "HSE06-D3(BJ)": -0.77, "rev-vdW-DF2": -0.44, "RPBE": 0.03}], "agreement": {"margin": 0.03, "all methods but RPBE": {"on_each_member's_sign": {"agree": 2, "disagree": 0}, "on_each_pair's_order": {"agree": 0, "disagree": 0, "too_close_to_tell": 1}}, "all methods": {"on_each_member's_sign": {"agree": 0, "disagree": 1, "too_close_to_tell": 1}, "on_each_pair's_order": {"agree": 0, "disagree": 0, "too_close_to_tell": 1}}, "HSE06-D3(BJ) against r²SCAN+rVV10": {"on_each_member's_sign": {"agree": 2, "disagree": 0}, "on_each_pair's_order": {"agree": 1, "disagree": 0}, "mean_difference": -0.18, "mean_absolute_difference_as_percent_of_the_mean_size": 28.8, "mean_absolute_difference_in_changes_between_members_as_percent_of_their_mean_size": 40.0}, "rev-vdW-DF2 against r²SCAN+rVV10": {"on_each_member's_sign": {"agree": 2, "disagree": 0}, "on_each_pair's_order": {"agree": 0, "disagree": 0, "too_close_to_tell": 1}, "mean_difference": 0.17, "mean_absolute_difference_as_percent_of_the_mean_size": 27.2, "mean_absolute_difference_in_changes_between_members_as_percent_of_their_mean_size": 40.0}, "RPBE against r²SCAN+rVV10": {"on_each_member's_sign": {"agree": 0, "disagree": 1, "too_close_to_tell": 1}, "on_each_pair's_order": {"agree": 0, "disagree": 0, "too_close_to_tell": 1}, "mean_difference": 0.66, "mean_absolute_difference_as_percent_of_the_mean_size": 105.6, "mean_absolute_difference_in_changes_between_members_as_percent_of_their_mean_size": 120.0}}}, {"quantity": "the reaction energy, in eV", "methods_and_checks": ["Plane-wave PAW DFT on slabs in the DFT code, with no zero-point terms. A learned potential proposed the structures, r²SCAN+rVV10 converged them, and any other method is a single point on those. This sort of step hasn't been checked against measurements. Where 17 of our saddles' energies from the gas were set against experiments, mostly for small molecules on silicon and metals, r²SCAN+rVV10 was off by 0.38 eV on average (70% of their mean size), and too low in 16. On the same structures the error was 0.30 eV (55%) in rev-vdW-DF2, 0.28 eV (51%) in RPBE. RPBE has no dispersion term, so can put a state that dispersion binds, as it does a large adsorbed molecule, far too high. The methods' agreement is therefore also counted without it."], "members": [{"member": "GaAs, at a surface Ga atom at the trench's edge", "r²SCAN+rVV10": -0.94, "HSE06-D3(BJ)": -1.07, "rev-vdW-DF2": -0.94, "RPBE": -0.84, "ωB97M-V": -0.9}, {"member": "InAs, at a surface In atom at the trench's edge", "r²SCAN+rVV10": -1.17, "HSE06-D3(BJ)": -1.28, "rev-vdW-DF2": -1.15, "RPBE": -1.03}], "agreement": {"margin": 0.03, "all methods but RPBE": {"on_each_member's_sign": {"agree": 2, "disagree": 0}, "on_each_pair's_order": {"agree": 1, "disagree": 0}}, "all methods": {"on_each_member's_sign": {"agree": 2, "disagree": 0}, "on_each_pair's_order": {"agree": 1, "disagree": 0}}, "HSE06-D3(BJ) against r²SCAN+rVV10": {"on_each_member's_sign": {"agree": 2, "disagree": 0}, "on_each_pair's_order": {"agree": 1, "disagree": 0}, "mean_difference": -0.12, "mean_absolute_difference_as_percent_of_the_mean_size": 11.4, "mean_absolute_difference_in_changes_between_members_as_percent_of_their_mean_size": 8.7}, "rev-vdW-DF2 against r²SCAN+rVV10": {"on_each_member's_sign": {"agree": 2, "disagree": 0}, "on_each_pair's_order": {"agree": 1, "disagree": 0}, "mean_difference": 0.01, "mean_absolute_difference_as_percent_of_the_mean_size": 0.9, "mean_absolute_difference_in_changes_between_members_as_percent_of_their_mean_size": 8.7}, "RPBE against r²SCAN+rVV10": {"on_each_member's_sign": {"agree": 2, "disagree": 0}, "on_each_pair's_order": {"agree": 1, "disagree": 0}, "mean_difference": 0.12, "mean_absolute_difference_as_percent_of_the_mean_size": 11.4, "mean_absolute_difference_in_changes_between_members_as_percent_of_their_mean_size": 17.4}}}]}